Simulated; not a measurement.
{"material": "amorphous SiO₂/largely crystalline HfO₂ with an oxide layer of Sr, at 10.9×10¹⁴ cations/cm²", "family": "thinner and thicker dipole layers between amorphous silica and largely crystalline hafnia", "design": {"dopant": "Sr", "codopant": null, "share": 50, "cations": 12}, "added_cations_1e14_per_cm2": {"Sr": 10.88}, "method": "Learned potentials made this structure. NEP89 quenched the two films, and PET-MAD relaxed them, and then, with every mass set to 25 u, melted the middle of the stack at 5000 K, held it at 3200 K for 4.5 ps, cooled it to 1400 K in 9 ps and then to 100 K, and relaxed it. r²SCAN at 500 eV (PAW, Γ point, dipole correction) then relaxed it for up to 12 steps, towards 0.12 eV/Å. Atoms tagged 0 stayed where the potentials put them, and those tagged 2 moved as one body. The undoped stacks' and crystalline oxides' values were calculated beforehand in the DFT code, with the same PAW files. A threshold shift is the vacuum step of a blank, which is the same stack with a layer of HfO₂, less this stack's. The blank's layer has as many cations as this one. What HSE06 adds to the blank is taken from a blank with eight. No cell was tested for whether bonds still join the silica to the hafnia.", "check_against_measurements": "At this dose the method failed its check. With La, Al and Y, mean shifts from the blank were 0.37 V off, where predicting no shift gives 0.29, though the three came out in the measured order. From the stack with no layer, which wasn't the check's zero, they were 0.20 V off. The measured values were interpolated or scaled from other doses, and the other elements and quantities are unchecked at this one. Measured with Sr alone, in other stacks: the most negative of five caps of unknown dose (Kirsch et al., Applied Physics Letters, 2008), whose shifts were 0.25 to 0.6 V in size (Sivasubramani et al., VLSI Symposium 2007).", "limits": "There is no silicon channel, gate metal or fixed charge, and the layer was put at the interface by hand. The potentials have no explicit long-range electrostatics. PET-MAD's energies favour large dipoles more than r²SCAN's do, so it probably exaggerates differences between layers. The slab's free faces can set its gap. The melt's height is fixed by an assumed volume for each oxide, which the added thickness mostly repeats.", "note": "This is one small glass. Its step scatters from glass to glass by 0.6 to 1.2 V, depending on the layer, so only the mean of many is a prediction. A state's shares are as the DFT code divides it among the atoms, and another division would give other shares.", "zero_of_the_shifts": "The blank only adds HfO₂ to HfO₂, which should shift nothing, yet its vacuum step lies 0.41 ± 0.05 V from that of the stack with no layer, for an unknown cause. So the zero of these shifts is unsure by about that much, and those from the blank were mostly more negative than the measured ones.", "threshold_shift_of_all_cells_V": {"mean": -1.608, "standard_error": 0.092, "cells": 128, "mean_from_the_stack_with_no_layer": -1.198}, "r2SCAN": {"vacuum_step_hafnia_less_silica_eV": -0.519, "slab_gap_eV": 3.806, "highest_filled_state_shares": {"Si": 0.0, "O": 0.93, "Hf": 0.02, "Sr": 0.05}, "lowest_empty_state_shares": {"Si": 0.36, "O": 0.59, "Hf": 0.01, "Sr": 0.04}, "threshold_shift_V": -1.234, "largest_force_left_eV_per_angstrom": 0.14, "dopants": {"Sr": {"effective_coordination_number": 5.52, "oxygen_bond_angstrom": 2.525, "share_of_its_oxygens_on_Si": 0.58, "share_of_its_oxygens_on_Hf": 0.53}}, "Si_O_Si_bridges": 39, "oxygens_on_one_Si": 18, "O_O_bonds": 0}, "structure_from_the_learned_potentials": {"cell_angstrom": [10.5, 10.5, 30.0], "elements": "Si O O O O O O O O O Si O Si O O Si Si Si O O O O Si O O O O O Si O O Si O O O Si Si O O O O O O O O Si O Si O O Si Si Si O Si Si Si Si O O Si O O Si O O O Si O O Si O O O Hf Hf Hf O O Hf Hf O O O O Hf O O O Hf O O Hf O O O Hf O O Hf Hf Hf O Hf O O O O Hf O Hf O O O Hf Hf O O O O Hf O Hf O Hf O O O O Hf O O O O O O O Hf O O O O Hf Hf Sr O Sr Sr O O O Sr Sr O O O Sr O O O Sr Sr O Sr O Sr Sr Sr", "tags": "101111111000101100001001001001001111110001001000101111111000110011000111211211111111222211121212121221211221222221112122212122121222112111211222111111111111111111111111", "positions_angstrom": [[4.082, 7.474, 17.334], [1.604, 3.578, 8.414], [8.972, 1.535, 9.608], [2.159, 1.302, 12.126], [4.388, 2.908, 11.901], [8.028, 9.624, 9.542], [7.564, 0.546, 11.662], [5.258, 5.244, 10.729], [5.494, 9.817, 10.458], [5.848, 6.997, 8.777], [1.526, 3.075, 6.881], [8.261, 9.441, 5.15], [8.749, 1.666, 11.23], [1.726, 1.472, 6.816], [5.899, 4.536, 13.234], [9.593, 6.248, 15.051], [8.939, 3.014, 5.796], [4.393, 4.19, 6.823], [9.164, 0.213, 7.273], [5.529, 4.785, 5.765], [3.654, 1.174, 9.989], [5.599, 0.946, 5.979], [9.341, 0.075, 5.655], [9.934, 5.158, 13.886], [7.541, 5.536, 7.334], [2.897, 3.779, 6.218], [3.166, 7.204, 16.038], [0.413, 10.182, 5.394], [8.28, 0.438, 8.593], [9.932, 7.006, 11.605], [4.138, 5.215, 8.056], [7.196, 8.347, 5.782], [0.38, 5.324, 9.858], [7.313, 8.401, 11.861], [3.03, 9.048, 9.768], [0.943, 0.194, 11.834], [1.471, 9.155, 9.24], [3.434, 5.327, 12.825], [1.435, 9.415, 7.634], [3.192, 10.084, 5.745], [8.231, 4.339, 5.093], [8.344, 3.048, 11.876], [5.116, 2.912, 7.519], [6.744, 0.899, 8.308], [8.554, 6.666, 9.408], [7.1, 5.345, 5.775], [7.702, 2.66, 6.82], [7.386, 6.855, 8.278], [0.562, 7.838, 9.355], [7.171, 6.848, 5.094], [1.827, 4.636, 9.65], [4.59, 5.94, 9.41], [3.12, 2.196, 11.147], [4.319, 9.046, 17.545], [4.213, 10.181, 9.563], [4.673, 4.553, 12.176], [7.069, 9.619, 10.894], [1.708, 10.411, 6.377], [7.702, 8.119, 7.312], [9.097, 1.572, 5.004], [9.819, 1.057, 16.363], [8.914, 1.973, 15.352], [4.488, 10.1, 7.974], [6.295, 1.896, 7.117], [0.884, 10.3, 10.241], [1.018, 9.506, 12.9], [5.653, 8.899, 5.8], [4.717, 10.113, 6.365], [10.487, 3.394, 6.307], [2.211, 3.503, 10.766], [10.078, 6.757, 10.054], [2.933, 5.909, 9.882], [4.68, 5.999, 24.995], [1.11, 5.952, 21.342], [5.094, 5.868, 19.545], [6.119, 9.502, 23.469], [10.48, 2.627, 19.579], [3.628, 2.438, 21.156], [5.809, 2.323, 16.328], [7.741, 0.684, 20.988], [2.403, 7.709, 20.71], [1.301, 1.041, 19.257], [6.391, 2.619, 21.409], [8.865, 6.011, 21.292], [2.239, 6.001, 24.944], [0.869, 2.501, 23.464], [9.931, 9.5, 24.995], [5.004, 0.752, 23.178], [6.364, 5.897, 21.252], [5.126, 2.533, 19.803], [8.799, 9.561, 20.69], [10.253, 7.751, 23.181], [5.394, 9.742, 19.222], [5.006, 7.75, 23.182], [6.653, 9.83, 17.605], [10.255, 4.252, 23.18], [5.584, 0.334, 16.149], [2.239, 2.501, 24.937], [3.642, 9.318, 20.435], [8.785, 4.249, 24.572], [6.122, 2.5, 23.474], [7.75, 4.251, 20.886], [9.931, 6.0, 24.995], [7.672, 7.781, 20.821], [1.267, 9.48, 21.285], [5.005, 4.249, 23.181], [2.28, 0.748, 22.982], [8.841, 7.385, 19.154], [0.87, 6.002, 23.469], [2.239, 9.504, 24.942], [3.533, 4.248, 24.57], [7.49, 2.503, 24.951], [7.533, 4.246, 22.988], [3.702, 0.393, 15.619], [2.524, 4.23, 20.863], [10.205, 6.001, 19.822], [7.532, 0.756, 22.988], [1.089, 2.63, 21.322], [7.532, 7.75, 22.988], [4.68, 9.5, 24.993], [3.533, 0.749, 24.567], [8.919, 2.331, 20.832], [6.119, 5.999, 23.471], [6.444, 4.188, 19.274], [3.534, 7.749, 24.571], [7.489, 9.504, 24.942], [6.326, 9.565, 21.29], [2.283, 4.252, 22.983], [3.659, 5.993, 21.03], [8.784, 7.75, 24.571], [9.933, 2.499, 24.992], [10.253, 0.75, 23.177], [1.014, 7.473, 19.23], [1.15, 4.323, 19.255], [4.68, 2.498, 24.996], [6.551, 1.027, 19.447], [9.596, 1.747, 17.897], [2.555, 0.595, 20.76], [7.49, 6.002, 24.944], [9.13, 4.308, 19.305], [2.283, 4.037, 15.72], [2.282, 7.75, 22.987], [0.87, 9.501, 23.467], [8.785, 0.75, 24.572], [6.797, 2.181, 13.643], [8.226, 7.072, 14.668], [1.797, 9.491, 15.324], [0.559, 3.023, 14.163], [0.396, 7.259, 15.12], [3.906, 4.107, 19.22], [4.057, 0.945, 19.095], [7.889, 5.865, 12.331], [1.391, 6.769, 12.894], [5.356, 6.39, 17.285], [3.451, 6.962, 18.774], [10.079, 1.094, 12.067], [4.332, 5.059, 15.195], [6.602, 10.447, 14.576], [6.133, 7.742, 19.464], [9.377, 5.564, 16.536], [8.593, 9.334, 13.782], [7.579, 7.671, 17.076], [9.617, 9.941, 16.421], [10.298, 9.525, 18.866], [0.872, 1.264, 15.905], [2.822, 2.102, 17.041], [7.899, 3.483, 17.166], [1.402, 5.788, 17.005]]}, "structure_after_r2SCAN": {"cell_angstrom": [10.5, 10.5, 30.0], "elements": "Si O O O O O O O O O Si O Si O O Si Si Si O O O O Si O O O O O Si O O Si O O O Si Si O O O O O O O O Si O Si O O Si Si Si O Si Si Si Si O O Si O O Si O O O Si O O Si O O O Hf Hf Hf O O Hf Hf O O O O Hf O O O Hf O O Hf O O O Hf O O Hf Hf Hf O Hf O O O O Hf O Hf O O O Hf Hf O O O O Hf O Hf O Hf O O O O Hf O O O O O O O Hf O O O O Hf Hf Sr O Sr Sr O O O Sr Sr O O O Sr O O O Sr Sr O Sr O Sr Sr Sr", "tags": "101111111000101100001001001001001111110001001000101111111000110011000111211211111111222211121212121221211221222221112122212122121222112111211222111111111111111111111111", "positions_angstrom": [[3.376, 7.547, 16.85], [1.604, 3.578, 8.414], [9.002, 1.539, 9.572], [2.135, 1.329, 12.05], [4.34, 3.011, 11.83], [8.012, 9.63, 9.532], [7.518, 0.645, 11.566], [5.186, 5.345, 10.711], [5.452, 9.872, 10.438], [5.848, 6.997, 8.777], [1.526, 3.075, 6.881], [8.261, 9.441, 5.15], [8.802, 1.662, 11.19], [1.726, 1.472, 6.816], [5.728, 4.738, 13.184], [9.001, 6.606, 15.19], [8.939, 3.014, 5.796], [4.393, 4.19, 6.823], [9.164, 0.213, 7.273], [5.529, 4.785, 5.765], [3.638, 1.238, 9.94], [5.599, 0.946, 5.979], [9.341, 0.075, 5.655], [9.111, 5.23, 14.317], [7.541, 5.536, 7.334], [2.897, 3.779, 6.218], [2.639, 7.219, 15.45], [0.413, 10.182, 5.394], [8.28, 0.438, 8.593], [9.918, 6.803, 11.668], [4.138, 5.215, 8.056], [7.196, 8.347, 5.782], [0.329, 5.323, 9.738], [7.247, 8.518, 11.856], [3.008, 9.077, 9.766], [0.967, 0.185, 11.773], [1.446, 9.156, 9.243], [3.228, 5.373, 12.711], [1.435, 9.415, 7.634], [3.192, 10.084, 5.745], [8.231, 4.339, 5.093], [8.53, 3.07, 11.852], [5.116, 2.912, 7.519], [6.744, 0.899, 8.308], [8.527, 6.702, 9.432], [7.1, 5.345, 5.775], [7.702, 2.66, 6.82], [7.386, 6.855, 8.278], [0.514, 7.869, 9.45], [7.171, 6.848, 5.094], [1.794, 4.678, 9.617], [4.545, 6.002, 9.374], [3.075, 2.253, 11.1], [3.339, 9.128, 17.143], [4.169, 10.226, 9.549], [4.528, 4.686, 12.115], [7.02, 9.699, 10.847], [1.708, 10.411, 6.377], [7.702, 8.119, 7.312], [9.097, 1.572, 5.004], [9.052, 1.232, 16.073], [8.317, 2.126, 14.931], [4.488, 10.1, 7.974], [6.295, 1.896, 7.117], [0.867, 10.36, 10.168], [1.148, 9.464, 12.769], [5.653, 8.899, 5.8], [4.717, 10.113, 6.365], [10.487, 3.394, 6.307], [2.154, 3.547, 10.739], [10.052, 6.72, 10.096], [2.88, 5.967, 9.803], [3.735, 6.259, 24.631], [0.137, 6.187, 20.93], [4.226, 6.086, 19.161], [5.174, 9.762, 23.104], [9.558, 2.892, 19.27], [2.699, 2.701, 20.824], [5.399, 2.873, 15.766], [6.763, 0.946, 20.621], [1.436, 7.942, 20.416], [0.378, 1.285, 18.964], [5.462, 2.864, 21.058], [7.927, 6.284, 20.81], [1.293, 6.261, 24.58], [-0.077, 2.761, 23.099], [8.985, 9.761, 24.631], [4.059, 1.012, 22.813], [5.426, 6.164, 20.9], [4.203, 2.78, 19.486], [7.852, 9.851, 20.366], [9.308, 8.011, 22.816], [4.385, 9.98, 18.812], [4.06, 8.01, 22.817], [5.607, 10.183, 17.188], [9.309, 4.512, 22.815], [5.023, 0.912, 15.73], [1.293, 2.761, 24.572], [2.67, 9.517, 20.023], [7.839, 4.51, 24.208], [5.176, 2.761, 23.109], [6.848, 4.515, 20.521], [8.985, 6.26, 24.63], [6.728, 8.062, 20.466], [0.327, 9.733, 20.946], [4.059, 4.51, 22.816], [1.335, 1.009, 22.617], [7.923, 7.783, 18.823], [-0.076, 6.262, 23.105], [1.293, 9.765, 24.577], [2.587, 4.508, 24.205], [6.544, 2.764, 24.587], [6.587, 4.506, 22.624], [3.117, 0.944, 15.471], [1.586, 4.506, 20.493], [9.239, 6.303, 19.256], [6.587, 1.016, 22.624], [0.163, 2.901, 20.983], [6.586, 8.011, 22.623], [3.734, 9.76, 24.628], [2.587, 1.009, 24.202], [7.971, 2.569, 20.473], [5.173, 6.26, 23.106], [5.539, 4.428, 18.931], [2.588, 8.009, 24.206], [6.544, 9.764, 24.577], [5.354, 9.831, 20.92], [1.337, 4.512, 22.618], [2.722, 6.268, 20.603], [7.838, 8.01, 24.207], [8.987, 2.759, 24.628], [9.308, 1.01, 22.813], [0.182, 7.726, 18.856], [0.269, 4.517, 18.857], [3.734, 2.758, 24.631], [5.576, 1.266, 19.069], [8.863, 2.13, 17.471], [1.637, 0.841, 20.436], [6.544, 6.262, 24.579], [8.219, 4.526, 18.95], [1.593, 4.128, 15.406], [1.336, 8.01, 22.622], [-0.076, 9.761, 23.103], [7.839, 1.01, 24.207], [6.541, 2.421, 13.248], [7.673, 7.403, 14.678], [1.574, 9.681, 15.207], [-0.118, 3.178, 13.857], [-0.165, 7.535, 15.038], [2.992, 4.319, 18.848], [3.089, 1.181, 18.798], [7.651, 6.148, 12.377], [1.335, 6.945, 13.122], [4.722, 6.572, 16.929], [2.606, 6.953, 18.174], [10.051, 0.989, 12.057], [3.884, 4.823, 15.089], [5.96, 10.762, 14.19], [5.194, 8.02, 19.09], [8.841, 6.168, 16.799], [8.118, 9.671, 13.845], [6.719, 8.139, 16.789], [8.526, 10.215, 16.287], [9.456, 9.762, 18.606], [0.12, 1.163, 15.628], [1.786, 2.3, 16.91], [7.38, 3.986, 16.622], [0.873, 5.897, 16.766]]}, "run_times": ["melt and quench of 2 cells with the learned potential PET-MAD, 64 runs (168 atoms): 3,206 to 5,577 s each on 4 vCPUs (AMD EPYC, Intel Xeon).", "r²SCAN relaxation, 128 runs (168 atoms): 98 to 1,326 s each on 16 vCPUs (AMD EPYC, Intel Xeon).", "HSE06 single point, 4 runs (168 atoms): 426 to 1,154 s each on 16 vCPUs (AMD EPYC, Intel Xeon)."]}